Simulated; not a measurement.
{"formula": "BaSc2F8", "space_group": "C2", "property": "dielectric response", "method": {"name": "r²SCAN perturbation theory, at 0 K", "program": "dft", "known_error": "In our tests against measurements, in r²SCAN, electronic permittivities under 5, in transition metals' compounds, were typically 10% off (4 crystals), and static ones under 20 were 4% off (85, mostly measured at room temperature)."}, "notes": ["The indices and the reflectance, at normal incidence, hold well below the gap and above the vibrations, and the polarisability is by Clausius and Mossotti's relation. A single permittivity is a mean over directions, and the single index and the reflectance follow from the mean electronic permittivity. The principal indices are listed lowest first, and the birefringence is their spread.", "Tensors have x along a and y in the plane of a and b, and a Born tensor is that of the atom at its site's listed position, with a row for each direction of the field. An element's sites are numbered in the structure's order.", "The listed frequencies are harmonic, at Γ and transverse, with each degenerate set given once. Stability away from Γ wasn't calculated.", "The static permittivity is for a cell that keeps its shape, so it leaves out any part from a piezoelectric strain.", "The remaining notes are on the crystal's structure and ground state.", "The gap of a halide in r²SCAN is typically 25 to 35% too narrow, by our tests."], "caution": "The crystal's structure or ground state is in some doubt; see the notes after the results.", "values": {"static_permittivity": 10.0, "electronic_permittivity": 2.33, "ionic_permittivity": 7.71, "refractive_index": 1.53, "principal_refractive_indices": [1.515, 1.521, 1.541], "birefringence": 0.026, "reflectance_below_the_gap": 0.043, "electronic_polarisability_Å3_per_formula_unit": 12.0, "static_permittivity_tensor": [[10.1, 0, -1.9], [0, 9.66, 0], [-1.9, 0, 10.3]], "electronic_permittivity_tensor": [[2.36, 0, -0.03], [0, 2.31, 0], [-0.03, 0, 2.31]], "born_charges_e": [{"site": "Ba", "mean": 2.72, "tensor": [[2.88, 0, 0.04], [0, 2.59, 0], [0.04, 0, 2.68]]}, {"site": "Sc", "mean": 3.61, "tensor": [[3.58, -0.2, -0.16], [-0.07, 3.65, 0.02], [-0.17, -0.16, 3.61]]}, {"site": "F1", "mean": -1.24, "tensor": [[-1.53, -0.39, 0.36], [-0.43, -1.33, 0.18], [0.38, 0.21, -0.86]]}, {"site": "F2", "mean": -1.22, "tensor": [[-1.2, 0.4, -0.34], [0.35, -1.05, 0.35], [-0.35, 0.38, -1.42]]}, {"site": "F3", "mean": -1.24, "tensor": [[-1.14, 0.47, 0.37], [0.46, -1.33, -0.55], [0.38, -0.55, -1.24]]}, {"site": "F4", "mean": -1.27, "tensor": [[-1.16, -0.18, -0.25], [-0.23, -1.23, -0.6], [-0.26, -0.59, -1.42]]}], "infrared_active_frequencies_cm-1": [75, 91, 91, 96, 117, 131, 138, 147, 163, 178, 185, 187, 208, 213, 231, 236, 263, 268, 310, 324, 337, 345, 418, 436, 453, 456, 485, 495, 565, 568], "permittivity_that_each_adds": [0.21, 0.69, 0.65, 2.23, 0.11, 0.36, 0.36, 0.04, 0.37, 0.12, 0.27, 0.26, 0.29, 0.03, 0.08, 0.0, 0.0, 0.0, 0.0, 0.09, 0.01, 0.01, 0.12, 0.46, 0.27, 0.17, 0.1, 0.36, 0.01, 0.01], "other_optical_frequencies_cm-1": [], "highest_polar_longitudinal_frequency_cm-1": 633}, "structure": {"cell": {"a": 14.132, "b": 4.801, "c": 4.908, "beta": 100.45}, "sites": [["Ba", "2a", 0, 0, 0], ["Sc", "4c", 0.1909, 0.6351, 0.7115], ["F", "4c", 0.0836, 0.4651, 0.8593], ["F", "4c", 0.0965, 0.8905, 0.5067], ["F", "4c", 0.2002, 0.3684, 0.4047], ["F", "4c", 0.2013, 0.9147, 0.0374]], "relaxed_in": "r²SCAN", "starting_structure": "a calculated one from the Alexandria database"}, "ground_state": {"method": "r²SCAN", "program": "dft", "energy_above_hull_meV_per_atom": 23, "magnetic_order": "none"}, "notes_on_the_results": {"notes": ["Of the 7.71 that the ions add to the mean permittivity, 2.23 comes from the vibration at 96 cm⁻¹ (kinetic energy 51% F and 45% Ba), 0.69 from that at 91 cm⁻¹ (55% Ba, 31% F and 13% Sc) and 0.65 from that at 91 cm⁻¹ (46% Ba, 42% F and 11% Sc). The lowest vibration that adds 0.1 or more is at 75 cm⁻¹ (87% F and 11% Ba), and adds 0.21. The polar vibrations' mean frequency, weighted by what each adds and taken over inverse squares, is 120 cm⁻¹.", "The lowest optical vibration's kinetic energy is 87% F and 11% Ba, and the highest one's 72% F and 28% Sc.", "The remaining notes are on the crystal's structure and ground state.", "Another structure of this formula, one built by analogy with a form of BaY₂F₈, in space group C2/m, lies 7 meV per atom below the crystal."]}, "run_times": {"this_property": ["r²SCAN DFPT Γ-point phonons, permittivity and Born charges with their ground state (11 atoms, 60 k-points, further k-points of its own for the field's response): 38 s on 16 vCPUs (Intel Xeon)."]}}